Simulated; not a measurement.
{"material": "amorphous Ta₈₄Al₁₀Nb₆ oxide", "family": "optical oxide films and glasses", "design": {"base": "Ta", "second": "Al", "second_percent": 10, "third": "Nb", "third_percent": 6, "fourth": null, "fourth_percent": 0}, "nominal_atomic_percent": {"Al": 2.94, "Nb": 1.76, "O": 70.59, "Ta": 24.71}, "method": "One cell of this glass, which learned potentials quenched from the melt and DFT then relaxed. One cell's values scatter about the glass's. Springs kept the hot anions from pairing. So fast a quench leaves more disorder than a real glass has, and the composition may really crystallise or unmix. VASP then calculated the cells in r²SCAN+rVV10 at one k-point, without spin. A cell counts as relaxed if no force is over 0.15 eV/Å. A learned potential proposes how the ions follow a strain or a field, and directions in which it slides are pinned. That can leave one cell's modulus a fifth too high. The moduli are Voigt's averages, an upper bound. Neighbours are counted within 1.32 times the cation's usual distance to its three nearest anions, and their means are over the cations. The mean bond length averages each kind of bond's median. The formation energy is from the elements' crystals and molecules, whose runs had their own cutoff and k-meshes, with no correction. The electrons' responses are plain r²SCAN's. The spectrum is of independent electrons on a finer mesh, with the empty bands raised by HSE06's shift. Tauc's line is fitted where α is 30,000 to 200,000 per cm, and no gap is given where it ends well below the cells' lowest transitions. The index is at 633 nm, from ε∞ in a finite field, with that spectrum's dispersion.", "check_against_measurements": {"summary": "Against measurements on dense films and bulk glasses of oxides and oxynitrides, this method's mean error, and its root-mean-square error in a change, were: density 1% low and 5% (45 cases); Young's modulus 18% low and 21% (29 cases); index 1% high and 3% (34 cases); dielectric constant κ 3% low and 37% (76 cases); Tauc gap 13% low and 23% (31 cases, and 1 with no value). Over amorphous materials of all sorts, they were 1% high and 2% for 50 bond lengths, and 1% high and 13% for 53 coordination numbers. No formation energy or thermal conductivity was compared.", "properties": {"density": {"bar": "met", "least_change_taken_as_resolved": "12%"}, "Young's modulus": {"bar": "missed, with an error in a change of 21% (23% among films), against a bar of 11% and 64% for predicting no change", "least_change_taken_as_resolved": "26%"}, "refractive index": {"bar": "missed, with an error in a change of 4.1% among films, against a bar of 3.5% and 19% for predicting no change", "least_change_taken_as_resolved": "7%"}, "dielectric constant κ": {"bar": "missed, with an error in a change of 37% (45% among films), against a bar of 15% and 90% for predicting no change", "least_change_taken_as_resolved": "57%"}, "Tauc gap": {"bar": "missed, with an error in a change of 23%, against a bar of 9% and 39% for predicting no change", "least_change_taken_as_resolved": "26%"}, "mean bond length": {"bar": "missed, with an error in a change of 2.7% among films, against a bar of 2% and 22% for predicting no change", "least_change_taken_as_resolved": "4%"}, "mean coordination number": {"bar": "missed, with an error in a change of 13% (15% among films), against a bar of 10% and 69% for predicting no change", "least_change_taken_as_resolved": "17%"}}}, "atoms_in_the_cell": {"Al": 3, "Nb": 2, "O": 72, "Ta": 25}, "density_g_per_cm3": 6.931, "youngs_modulus_gpa": 104.753, "mean_coordination": 5.533, "mean_bond_length_angstrom": 1.94, "formation_energy_ev_per_atom": -3.039, "bulk_modulus_gpa": 63.017, "shear_modulus_gpa": 42.828, "failures": [], "structure_from_the_learned_potential": {"cubic_cell_side_angstrom": 11.344, "positions_angstrom": {"Al": [[3.368, 4.388, 3.542], [9.795, 4.928, 6.539], [4.156, 7.09, 1.78]], "Nb": [[11.157, 8.522, 4.208], [4.755, 6.704, 6.983]], "O": [[7.495, 8.704, 3.938], [5.711, 4.766, 7.032], [7.346, 9.042, 6.935], [3.911, 5.289, 2.099], [9.863, 5.229, 8.395], [9.854, 4.866, 2.154], [7.327, 4.335, 9.217], [7.332, 10.561, 9.497], [2.908, 11.302, 7.558], [10.815, 8.033, 11.197], [10.675, 6.823, 3.787], [0.07, 5.793, 6.361], [3.306, 5.649, 6.228], [4.702, 2.057, 7.437], [9.676, 1.567, 2.273], [9.503, 2.48, 9.697], [10.271, 4.264, 4.817], [10.211, 10.188, 3.554], [0.372, 3.371, 2.505], [3.787, 7.651, 3.475], [3.817, 8.227, 6.53], [0.376, 0.8, 7.91], [6.6, 0.72, 5.912], [8.175, 7.245, 1.624], [1.666, 6.521, 10.54], [9.398, 1.218, 4.937], [4.893, 4.418, 4.422], [8.797, 5.948, 11.037], [4.746, 10.146, 5.192], [7.134, 1.206, 11.051], [7.208, 3.198, 5.532], [8.592, 3.593, 0.568], [8.371, 9.476, 0.754], [6.393, 10.83, 1.881], [8.405, 6.008, 5.966], [1.8, 4.889, 4.324], [10.969, 4.378, 10.975], [4.451, 6.372, 11.326], [4.814, 3.788, 9.859], [9.358, 3.219, 6.944], [1.569, 2.973, 6.427], [7.158, 2.0, 8.29], [3.321, 1.021, 5.256], [3.963, 0.473, 1.899], [4.56, 0.168, 10.56], [1.402, 8.476, 5.161], [0.569, 8.676, 2.391], [3.746, 6.427, 8.69], [8.03, 8.175, 9.644], [6.087, 6.835, 5.474], [1.707, 4.968, 8.368], [5.156, 10.473, 7.95], [1.158, 2.725, 9.429], [2.619, 10.297, 3.724], [6.364, 4.967, 0.78], [5.128, 2.627, 1.025], [0.981, 0.77, 2.674], [1.929, 0.053, 10.097], [7.388, 5.161, 3.353], [10.055, 0.003, 10.073], [2.423, 8.997, 9.419], [0.938, 6.02, 1.864], [4.841, 8.926, 9.865], [2.871, 8.07, 0.868], [2.677, 4.066, 0.017], [9.711, 8.501, 5.557], [5.637, 8.096, 1.663], [0.607, 0.504, 5.176], [0.101, 1.809, 0.254], [8.926, 0.459, 7.66], [6.067, 7.248, 8.217], [3.044, 2.725, 3.186]], "Ta": [[3.501, 10.52, 9.27], [5.805, 3.366, 8.321], [8.037, 5.262, 1.562], [11.325, 4.962, 3.524], [4.598, 4.328, 0.382], [1.022, 7.556, 0.964], [8.4, 0.808, 9.48], [9.066, 4.367, 9.788], [6.546, 4.84, 5.055], [7.079, 9.087, 2.123], [2.78, 0.884, 3.243], [8.96, 7.887, 11.205], [6.506, 9.07, 8.716], [1.326, 4.447, 10.153], [1.618, 1.113, 6.569], [10.638, 0.615, 3.622], [3.319, 8.913, 4.712], [4.889, 0.326, 6.375], [3.373, 7.422, 10.142], [0.351, 1.017, 9.874], [5.559, 0.792, 0.674], [10.374, 3.008, 1.22], [1.644, 4.878, 6.498], [8.356, 1.773, 6.405], [7.944, 7.884, 5.618]]}}, "structure_relaxed_by_dft": {"cubic_cell_side_angstrom": 11.25, "positions_angstrom": {"Al": [[3.26, 4.216, 3.436], [9.599, 4.805, 6.471], [4.121, 6.966, 1.827]], "Nb": [[11.066, 8.469, 4.279], [4.667, 6.684, 7.079]], "O": [[7.508, 8.582, 3.953], [5.269, 4.764, 6.989], [7.26, 9.036, 6.878], [3.83, 5.174, 2.055], [9.872, 5.239, 8.293], [9.805, 4.806, 2.111], [7.331, 4.306, 8.895], [7.351, 10.437, 9.514], [2.953, 11.109, 7.294], [10.69, 7.858, 0.014], [10.448, 6.78, 3.741], [11.213, 5.467, 5.891], [3.145, 5.992, 5.96], [4.706, 1.897, 7.365], [9.575, 1.331, 1.931], [9.488, 2.478, 9.643], [9.612, 4.201, 4.677], [10.357, 10.235, 3.812], [11.23, 3.002, 2.88], [3.688, 7.531, 3.496], [3.831, 8.306, 6.678], [0.519, 0.93, 7.651], [6.665, 0.71, 5.709], [8.032, 7.111, 1.657], [1.6, 6.588, 10.475], [9.34, 1.329, 4.795], [4.746, 4.24, 4.414], [8.587, 5.838, 10.938], [4.808, 9.933, 5.07], [7.147, 1.181, 11.032], [6.978, 3.265, 6.07], [8.509, 3.513, 0.571], [8.269, 9.361, 0.783], [6.391, 10.784, 1.971], [8.194, 5.905, 6.059], [1.701, 4.641, 4.267], [10.831, 4.469, 10.892], [4.447, 6.314, 11.234], [4.909, 3.671, 9.704], [9.421, 3.101, 6.957], [2.135, 3.096, 6.588], [7.156, 1.851, 8.288], [3.526, 1.049, 5.092], [3.937, 0.276, 1.881], [4.611, 0.16, 10.452], [1.352, 8.241, 5.276], [0.616, 8.551, 2.494], [3.656, 6.388, 8.705], [8.056, 8.095, 9.526], [5.943, 6.732, 5.424], [1.457, 5.32, 8.158], [5.219, 10.428, 7.888], [0.962, 2.977, 9.093], [2.474, 10.192, 3.992], [6.282, 4.847, 0.788], [4.982, 2.568, 1.016], [0.989, 0.497, 2.369], [2.066, 0.379, 9.792], [7.243, 4.94, 3.399], [10.127, 0.063, 9.955], [2.407, 9.062, 9.44], [0.916, 5.81, 1.965], [4.838, 8.845, 9.788], [2.847, 7.947, 0.927], [2.632, 4.122, 11.015], [9.639, 8.32, 5.669], [5.542, 8.043, 1.708], [0.87, 1.124, 4.835], [0.313, 1.996, 0.168], [8.946, 0.394, 7.597], [6.102, 7.152, 8.179], [2.898, 2.593, 2.975]], "Ta": [[3.523, 10.53, 9.106], [5.817, 3.256, 8.084], [7.926, 5.142, 1.61], [11.004, 4.893, 3.733], [4.527, 4.27, 0.26], [0.99, 7.373, 1.094], [8.378, 0.785, 9.471], [9.001, 4.366, 9.651], [6.355, 4.79, 5.102], [6.999, 9.012, 2.176], [2.689, 0.753, 3.148], [8.849, 7.762, 11.154], [6.505, 9.002, 8.669], [1.201, 4.632, 9.935], [1.852, 1.26, 6.4], [10.633, 0.815, 3.445], [3.267, 8.737, 4.808], [4.969, 0.23, 6.191], [3.351, 7.485, 10.158], [0.388, 1.217, 9.642], [5.532, 0.776, 0.708], [10.294, 2.965, 1.187], [1.712, 4.933, 6.351], [8.362, 1.691, 6.378], [7.866, 7.783, 5.649]]}}, "run_times": ["melt and quench on the learned potential PET-MAD-S 1.6 (with VASP's single points, to correct its pressure), 6 runs (102 atoms): 8,109 to 9,781 s each on 4 vCPUs (AMD EPYC).", "r²SCAN+rVV10 relaxation in VASP, 6 runs (102 atoms): 479 to 3,087 s each on 16 vCPUs (AMD EPYC, Intel Xeon).", "r²SCAN response to a field in VASP, 4 runs (102 atoms): 2,315 to 3,016 s each on 16 vCPUs (AMD EPYC).", "r²SCAN+rVV10 force constants in VASP, 4 runs (102 atoms): 488 to 1,052 s each on 16 vCPUs (AMD EPYC, Intel Xeon).", "r²SCAN+rVV10 elastic constants in VASP, 6 runs (102 atoms): 901 to 1,525 s each on 16 vCPUs (AMD EPYC, Intel Xeon).", "HSE06 levels in VASP, 4 runs (102 atoms): 251 to 376 s each on 16 vCPUs (AMD EPYC, Intel Xeon).", "r²SCAN optical spectrum in VASP, 4 runs (102 atoms): 518 to 1,276 s each on 16 vCPUs (AMD EPYC, Intel Xeon)."]}